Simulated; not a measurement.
{"formula": "AuCrS2", "space_group": "R-3m", "property": "effective masses", "method": {"name": "r²SCAN without spin–orbit coupling or phonons, as the bare bands' conductivity masses, averaged over each edge's carriers at 300 K", "program": "The DFT code and BoltzTraP2 26.3.1", "known_error": "We have no test on magnets, whose masses depend strongly on the functional."}, "notes": ["A carrier's mass is the harmonic mean over directions.", "The distance to the next band is the least at one k-point, among the states within 0.1 eV of the edge.", "Spin–orbit coupling on its heavy atoms can change the masses markedly.", "Spin–orbit coupling splits a degenerate valence top, and can make the holes' density-of-states mass lighter.", "The moments are held in their order, which a real crystal may have lost at 300 K. Another order, even of nearly the same energy, can halve or double a heavy mass.", "The remaining notes are on the crystal's structure and ground state.", "With spin–orbit coupling a gap in r²SCAN is usually too narrow, so it needn't be nearer the real one than the gap without.", "r²SCAN can choose the wrong magnetic order, or give one to a crystal that really has none."], "caution": "The crystal's structure or ground state is in some doubt; see the notes after the results.", "structure": {"cell": {"a": 3.539, "c": 21.336}, "sites": [["Au", "3a", 0, 0, 0], ["Cr", "3b", 0, 0, 0.5], ["S", "6c", 0, 0, 0.1077]], "relaxed_in": "r²SCAN", "starting_structure": "a measured one from the Crystallography Open Database"}, "values": {"electron_mass_mₑ": 0.65, "electron_masses_by_direction_mₑ": {"in the ab plane": 0.75, "along c": 0.52}, "electron_density_of_states_mass_mₑ": 2.1, "effective_density_of_conduction_states_at_300_K_per_cm3": 7.7e+19, "distance_to_the_next_conduction_band_of_its_spin_eV": 0.54, "hole_mass_mₑ": 0.68, "hole_masses_by_direction_mₑ": {"in the ab plane": 0.85, "along c": 0.49}, "hole_density_of_states_mass_mₑ": 1.1, "effective_density_of_valence_states_at_300_K_per_cm3": 3e+19, "distance_to_the_next_valence_band_of_its_spin_eV": 0.0}, "ground_state": {"method": "r²SCAN", "program": "dft", "energy_above_hull_meV_per_atom": 0, "magnetic_order": "antiferromagnetic"}, "notes_on_the_results": {"notes": ["Two bands of one spin meet at the valence top.", "The magnetic cell is twice as large as the crystal's primitive cell. That folds the bands, so the next band can be the same one, brought from another wavevector.", "The remaining notes are on the crystal's structure and ground state.", "Without a U, the gap in r²SCAN of a compound with moments on an open d shell can be several times too narrow."]}, "run_times": {"this_property": ["r²SCAN single point with band energies, 7 runs (8 atoms, 800 k-points, spin-polarised): from 11 s (bands at 40 k-points) to 26 s (bands at 320 k-points) on 16 vCPUs, summing to 2.0 min.", "BoltzTraP2, band interpolation and Boltzmann transport (8 atoms, 10 bands, 647 irreducible k-points): 31 s on 4 vCPUs (AMD EPYC).", "Together these used 34 vCPU-minutes."]}}